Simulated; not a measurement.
{"formula": "CeNpS3", "space_group": "Pnma", "property": "relaxed structure and formation energy", "method": {"name": "r²SCAN", "program": "dft", "known_error": "On compounds of Pa to Cm in our tests, with or without rVV10, it missed over 50 measured formation enthalpies by 0.07 to 0.08 eV per atom and 147 volumes by 2.2% on average. Its competing phases and elements may have used any of our builds. Put on one zero, their energies agreed within 0.13 meV per atom in nine of ten, but about one magnetic run in fifty ended in another state."}, "notes": ["A learned potential took the relaxation's first steps, and DFT finished it. No distortion of lower symmetry was looked for, except any that an order of spins or orbitals brings, so the crystal may be unstable against one.", "The hull is built from a list of measured and predicted phases of these elements, in the same method. Most of those were relaxed by a learned potential and then loosely by DFT, which in a few left the potential's cell as it was.", "In our tests the cohesive energies of Th to Cm missed by up to 1 eV per atom.", "A label such as S1 counts that element's sites, in the structure's order.", "The formation energy is relative to fcc Ce, α-Np and orthorhombic S₈.", "Our list of phases has no other structure of this formula, so none was compared.", "r²SCAN leaves the 4f electron of trivalent Ce at the Fermi level, which can make an insulator a metal. A partly filled 4f shell has several states in r²SCAN, and a calculation can end in one that is up to 0.1 eV per atom above the lowest.", "A partly filled 5f shell has several states in r²SCAN, and a calculation can end in one that is up to 0.1 eV per atom above the lowest, with another gap and another ranking of the magnetic orders.", "The moments on neptunium are the spins alone, without the orbital moment, which opposes the spin and is usually as large or larger. The real moments on neptunium, and their order, may be quite different, or they may vanish.", "Neptunium has no stable isotope, so this crystal is radioactive.", "r²SCAN can choose the wrong magnetic order, or give one to a crystal that really has none.", "The moment on Ce is the spin alone, without the orbital moment, which opposes the spin and is usually larger."], "caution": "Some of these results are doubtful; see the notes after them.", "structure": {"cell": {"a": 7.534, "b": 4.078, "c": 15.5}, "sites": [["Ce", "4c", 0.1388, 0.25, 0.2051], ["Np", "4c", 0.2644, 0.25, 0.9569], ["S", "4c", 0.0111, 0.25, 0.3932], ["S", "4c", 0.1499, 0.25, 0.7815], ["S", "4c", 0.3743, 0.25, 0.5651]], "relaxed_in": "r²SCAN", "before_relaxation": {"source": "a calculated one from the Alexandria database", "left_out_as_compressed": true, "compared_with": "the relaxed cell, which is over 3% larger"}}, "values": {"formation_energy_eV_per_atom": -2.296, "energy_above_hull_meV_per_atom": 5, "cohesive_energy_eV_per_atom": 5.74, "band_gap_eV": 0.26, "gap_is_direct": true, "least_direct_gap_eV": 0.26, "density_g_per_cm3": 6.6, "volume_Å3_per_atom": 23.81, "magnetic_order": "antiferromagnetic", "kind_of_order_is_decided_in_this_method": false, "net_moment_μB_per_formula_unit": 0.0, "dimensions_of_bonding": 3, "is_polar": false, "nearest_neighbours_Å": {"Np–S": 2.83, "Ce–S": 2.85}, "neighbours": {"Ce": "8 S at 2.85 to 3.19 Å", "Np": "7 S at 2.83 to 2.98 Å", "S1": "3 Np (2 at 2.83 and 1 at 2.98 Å) and 2 Ce at 3.07 and 3.19 Å", "S2": "4 Ce (2 at 2.85 and 2 at 2.99 Å) and 1 Np at 2.85 Å", "S3": "3 Np (2 at 2.84 and 1 at 2.96 Å) and 2 Ce at 2.98 Å"}, "shortest_distances_of_other_pairs_Å": {"Ce–Np": 3.96}, "lowest_mixture_of_other_formulas": [{"formula": "Ce2S3", "space_group": "Pnma", "share_of_atoms": 0.5, "formation_energy_eV_per_atom": -2.422, "structure_is_from": "the Materials Project"}, {"formula": "Np2S3", "space_group": "Pnma", "share_of_atoms": 0.5, "formation_energy_eV_per_atom": -2.181, "structure_is_from": "the Materials Project"}], "energy_above_that_mixture_meV_per_atom": 5}, "notes_on_the_results": {"notes": ["Through its 8 S, Ce shares faces with 4 Ce and 1 Np, edges with 4 Np, and corners with 4 Ce and 5 Np. Through its 7 S, Np shares a face with 1 Ce, edges with 4 Ce and 6 Np, and corners with 5 Ce.", "The relaxed crystal is itself among the listed phases, one from Alexandria.", "The magnetic order is undecided, since the lowest states are too close to rank with confidence.", "In its magnetic order, a distortion shifts atoms by up to 0.01 Å, which is averaged out in the structure that is given.", "Its gap is called direct or indirect in the zone of the magnetic cell, which is twice as large as the crystal's primitive cell and folds its bands. r²SCAN puts the filled 5f levels of neptunium too high and the empty ones too low, so the real gap may be much wider than r²SCAN's.", "A further run with spin–orbit coupling didn't finish."]}, "run_times": {"relaxation_and_ground_state": ["The learned potential PET-OMat, first guess at the structure, which DFT may not use (20 atoms): 9 s on 4 vCPUs (AMD EPYC).", "r²SCAN single point (20 atoms, 24 k-points, spin-polarised): 46 min on 4 vCPUs (Intel Xeon).", "r²SCAN single point, 60 runs (spin-polarised): from 76 s (20 atoms, 96 k-points, light settings) to 71 min (40 atoms, 48 k-points) on 16 vCPUs, summing to 16 h.", "r²SCAN relaxation, with its SCF unconverged, 7 runs (spin-polarised): from 4.7 min (20 atoms, 100 k-points) to 10 min (20 atoms, 84 k-points) on 16 vCPUs (Intel Xeon), summing to 50 min.", "r²SCAN relaxation, 2 runs (20 atoms, spin-polarised): 18 min (100 k-points, 6 steps) and 40 min (80 k-points, 8 steps) on 16 vCPUs.", "r²SCAN relaxation, 5 runs (spin-polarised): from 32 min (20 atoms, 84 k-points, 9 steps) to 95 min (40 atoms, 24 k-points, 8 steps) on 32 vCPUs (Intel Xeon), summing to 5.3 h.", "r²SCAN single point, with its SCF unconverged, 4 runs (20 atoms, 80 k-points, spin-polarised, light settings): 6.2 to 7.1 min each on 16 vCPUs (Intel Xeon), summing to 26 min.", "r²SCAN single point with band energies, 3 runs (40 atoms, spin-polarised): from 28 min (18 k-points, bands at 14 k-points) to 2.0 h (48 k-points, bands at 86 k-points) on 16 vCPUs (Intel Xeon), summing to 3.8 h.", "r²SCAN+SOC single point with band energies, with its SCF unconverged, 2 runs (40 atoms, 18 k-points, bands at 14 k-points): 1.7 to 2.9 h each on 16 vCPUs (Intel Xeon).", "r²SCAN+SOC single point with band energies, unfinished (40 atoms, 18 k-points, bands at 14 k-points): 5.0 h on 32 vCPUs (Intel Xeon).", "Together these used 766 vCPU-hours."]}}